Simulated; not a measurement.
{"material": "amorphous Y₀.₆Si₀.₄O₁.₇ on Ga₂AsP", "family": "amorphous insulators on silicon, germanium and other cubic channels", "design": {"channel": "Ga2AsP", "host": "Y", "guest": "Si", "share": 0.4, "nitrogen": 0}, "what": "one cell of amorphous Y₀.₆Si₀.₄O₁.₇", "formula": "Y24O68Si16", "method": "Quenched from the melt with the learned potential PET-MAD, which also gave the vibrations, and relaxed with its cell in r²SCAN (our DFT code). The gap with vibrations is from one snapshot, so its difference from the gap at rest is noisy. A gap is at Γ. It passes over one filled level for every 20 anions, and up to as many empty ones that are spread over fewer than ten atoms. The optical permittivity is from r²SCAN in VASP.", "check_against_measurements": {"summary": "This method failed its check, against internal photoemission from one group on 12 channels and photoemission from seven groups on silicon. Between channels, a change in the insulator's conduction edge over the channel's valence edge was 0.68 eV off (root mean square), where 0.5 was allowed and predicting no change gives 0.70. A change of insulator was 0.69 eV off for electrons, against 0.64, and 0.87 for holes, against 0.92. Without silica, both were about twice as far off as predicting no change. Against internal photoemission, the conduction edges of insulators other than silica lay 0.5 eV too low on silicon, on average, and 0.5 eV too high on germanium. Barriers for holes were 0.7 eV too high on average, and Al₂O₃'s and HfO₂'s on silicon 0.9 to 2.3 eV too high. Nine of the alloy channels weren't compared, SiGe among them. The channel's gap, which the barrier for electrons subtracts, is unchecked, as are the density, the permittivity and the bonds.", "properties": {}}, "caveats": ["By our own rule, a cell is partly crystallised if its cations' strongest Bragg peak is over half a perfect crystal's. Glassy ones have 0.15 to 0.4 of it, and some lie between.", "The hybrid's gaps of these glasses can miss those of real films by about 2 eV either way. Silica's is 9.9 eV against a measured 8.9 (Afanas'ev and Stesmans, 2000)."], "quench_ps": 13.8, "partly_crystallised": false, "density_g_cm3": 4.123, "optical_permittivity_zz": 3.187, "gap_ev": {"r2scan": 4.96, "hse06": 6.013, "dielectric_dependent_pbe0": 7.358, "dielectric_dependent_pbe0_with_vibrations": 6.956}, "cations": {"Si": {"anions_around": 4.0, "median_bond_angstrom": 1.631}, "Y": {"anions_around": 6.833, "median_bond_angstrom": 2.335}}, "largest_force_left_ev_angstrom": 0.027, "structure_from_learned_potential": {"lattice_angstrom": [[11.405, 0.0, 0.0], [0.0, 11.405, 0.0], [0.0, 0.0, 11.405]], "sites_fractional": [["Y", 0.5363, 0.4591, 0.1292], ["O", 0.4889, 0.9802, 0.4405], ["O", 0.2244, 0.9903, 0.296], ["Y", 0.0091, 0.65, 0.3312], ["Si", 0.8571, 0.7174, 0.5507], ["Y", 0.2435, 0.5832, 0.9406], ["O", 0.8446, 0.3857, 0.0207], ["Y", 0.2792, 0.5032, 0.2456], ["Si", 0.4001, 0.7444, 0.1389], ["O", 0.1728, 0.192, 0.3971], ["Si", 0.1989, 0.8556, 0.2709], ["O", 0.1354, 0.7435, 0.9412], ["O", 0.3262, 0.4799, 0.5861], ["Si", 0.3239, 0.3266, 0.0438], ["Si", 0.5367, 0.1174, 0.4489], ["Si", 0.687, 0.2326, 0.6516], ["Y", 0.4481, 0.0725, 0.7262], ["O", 0.4231, 0.1995, 0.4211], ["Y", 0.701, 0.0562, 0.9236], ["O", 0.3828, 0.34, 0.1781], ["O", 0.0422, 0.5207, 0.9087], ["O", 0.1625, 0.6319, 0.6603], ["O", 0.4154, 0.3813, 0.9517], ["Y", 0.3453, 0.0092, 0.9963], ["O", 0.1012, 0.8491, 0.164], ["O", 0.443, 0.039, 0.1685], ["Si", 0.0413, 0.1255, 0.9338], ["O", 0.1066, 0.0382, 0.0208], ["O", 0.2327, 0.4472, 0.7904], ["O", 0.6768, 0.8231, 0.3505], ["O", 0.7481, 0.4927, 0.4067], ["O", 0.9384, 0.0555, 0.5215], ["O", 0.6245, 0.3379, 0.7242], ["O", 0.4609, 0.7403, 0.4816], ["Y", 0.8357, 0.1512, 0.3899], ["O", 0.918, 0.4976, 0.2454], ["O", 0.3009, 0.8842, 0.5392], ["O", 0.0911, 0.6257, 0.1361], ["O", 0.2185, 0.4243, 0.051], ["Si", 0.0659, 0.7495, 0.0647], ["O", 0.5987, 0.5749, 0.7622], ["O", 0.5342, 0.7653, 0.1799], ["O", 0.1281, 0.3483, 0.2416], ["Y", 0.3231, 0.1557, 0.2494], ["Y", 0.603, 0.9577, 0.2247], ["O", 0.8815, 0.4196, 0.7332], ["O", 0.8033, 0.6385, 0.887], ["Y", 0.7334, 0.7255, 0.0501], ["O", 0.8922, 0.812, 0.4468], ["Si", 0.4427, 0.8741, 0.5285], ["O", 0.3718, 0.6068, 0.1012], ["O", 0.9911, 0.1476, 0.2549], ["Si", 0.5363, 0.6361, 0.8781], ["O", 0.915, 0.0587, 0.911], ["O", 0.7891, 0.155, 0.0876], ["Y", 0.9743, 0.687, 0.832], ["O", 0.9409, 0.6081, 0.516], ["O", 0.7577, 0.1517, 0.7435], ["O", 0.7185, 0.6902, 0.5498], ["O", 0.5099, 0.0607, 0.8975], ["O", 0.9653, 0.3039, 0.4109], ["O", 0.8855, 0.779, 0.676], ["Si", 0.2032, 0.4972, 0.6587], ["O", 0.584, 0.1438, 0.5845], ["O", 0.7472, 0.3386, 0.227], ["O", 0.5125, 0.8944, 0.6509], ["O", 0.9361, 0.7873, 0.0176], ["O", 0.6404, 0.118, 0.3546], ["Y", 0.0223, 0.4296, 0.0881], ["Y", 0.8898, 0.4218, 0.5406], ["Y", 0.2823, 0.2787, 0.542], ["Y", 0.2657, 0.6912, 0.5016], ["O", 0.7251, 0.9232, 0.0722], ["O", 0.0849, 0.9433, 0.6844], ["Si", 0.8145, 0.8412, 0.3297], ["Y", 0.5983, 0.6414, 0.3782], ["O", 0.5822, 0.7677, 0.8969], ["Si", 0.0638, 0.2516, 0.3222], ["O", 0.1769, 0.5729, 0.3848], ["Si", 0.781, 0.4737, 0.2709], ["O", 0.0349, 0.262, 0.9709], ["O", 0.1298, 0.8089, 0.3884], ["O", 0.4018, 0.6114, 0.8453], ["Si", 0.7577, 0.2927, 0.0873], ["Y", 0.1213, 0.9992, 0.4793], ["O", 0.3502, 0.8269, 0.0388], ["Y", 0.4442, 0.4194, 0.761], ["O", 0.6945, 0.5645, 0.2002], ["O", 0.4608, 0.5285, 0.3086], ["O", 0.3879, 0.2528, 0.6924], ["O", 0.2214, 0.107, 0.6101], ["O", 0.7669, 0.2691, 0.5411], ["O", 0.8641, 0.752, 0.2323], ["O", 0.636, 0.3202, 0.0219], ["Y", 0.7378, 0.4559, 0.8602], ["O", 0.1104, 0.396, 0.6114], ["O", 0.2836, 0.0094, 0.8089], ["O", 0.2884, 0.1913, 0.0453], ["Y", 0.895, 0.0036, 0.7059], ["Y", 0.6653, 0.7784, 0.7209], ["Si", 0.1742, 0.0429, 0.7282], ["O", 0.5978, 0.565, 0.9857], ["O", 0.8321, 0.9759, 0.2894], ["O", 0.746, 0.9264, 0.7929], ["Y", 0.0471, 0.3613, 0.8045], ["O", 0.0913, 0.1435, 0.7956], ["O", 0.3094, 0.7654, 0.2556], ["Y", 0.9237, 0.9951, 0.1142]]}, "structure_after_r2scan": {"lattice_angstrom": [[11.527, 0.274, -0.203], [0.274, 10.898, 0.054], [-0.203, 0.054, 11.781]], "sites_fractional": [["Y", 0.5312, 0.451, 0.1226], ["O", 0.5065, 0.98, 0.4337], ["O", 0.228, 0.9902, 0.3065], ["Y", 0.0302, 0.6293, 0.3398], ["Si", 0.8517, 0.7142, 0.5584], ["Y", 0.2388, 0.5956, 0.9401], ["O", 0.8282, 0.3941, 0.02], ["Y", 0.2827, 0.5013, 0.2349], ["Si", 0.3973, 0.7444, 0.1328], ["O", 0.1661, 0.194, 0.4057], ["Si", 0.2033, 0.8528, 0.2757], ["O", 0.12, 0.7558, 0.9601], ["O", 0.3277, 0.481, 0.5976], ["Si", 0.3171, 0.3184, 0.0347], ["Si", 0.5263, 0.1315, 0.435], ["Si", 0.6743, 0.2204, 0.6452], ["Y", 0.4683, 0.0672, 0.7233], ["O", 0.4016, 0.2025, 0.4071], ["Y", 0.7243, 0.0485, 0.9171], ["O", 0.3782, 0.3323, 0.1647], ["O", 0.0314, 0.5364, 0.9134], ["O", 0.1695, 0.6536, 0.6326], ["O", 0.4076, 0.3678, 0.9463], ["Y", 0.3829, 0.0109, 0.9862], ["O", 0.1075, 0.8576, 0.1691], ["O", 0.4406, 0.0379, 0.1683], ["Si", 0.0132, 0.1356, 0.9175], ["O", 0.0268, 0.0236, 0.0043], ["O", 0.2241, 0.4694, 0.7885], ["O", 0.694, 0.7912, 0.3246], ["O", 0.7572, 0.4775, 0.3951], ["O", 0.9486, 0.0632, 0.515], ["O", 0.6288, 0.3257, 0.7327], ["O", 0.4783, 0.7348, 0.4732], ["Y", 0.8271, 0.1673, 0.3918], ["O", 0.9181, 0.5112, 0.233], ["O", 0.3219, 0.8897, 0.5365], ["O", 0.1088, 0.6205, 0.1514], ["O", 0.2114, 0.4234, 0.0397], ["Si", 0.0653, 0.7482, 0.0837], ["O", 0.5897, 0.5782, 0.7652], ["O", 0.5319, 0.7655, 0.1655], ["O", 0.122, 0.3332, 0.2323], ["Y", 0.308, 0.1537, 0.2413], ["Y", 0.6047, 0.9599, 0.2288], ["O", 0.8831, 0.4259, 0.7321], ["O", 0.7852, 0.6455, 0.8862], ["Y", 0.7076, 0.7224, 0.0502], ["O", 0.8411, 0.8466, 0.4896], ["Si", 0.4614, 0.8733, 0.5226], ["O", 0.3723, 0.6019, 0.0945], ["O", 0.9866, 0.1363, 0.2717], ["Si", 0.5258, 0.6418, 0.8757], ["O", 0.8987, 0.1253, 0.8334], ["O", 0.8159, 0.1468, 0.0689], ["Y", 0.9487, 0.7268, 0.863], ["O", 0.9394, 0.6159, 0.4999], ["O", 0.706, 0.092, 0.7125], ["O", 0.7251, 0.6595, 0.5695], ["O", 0.5343, 0.0576, 0.8916], ["O", 0.9629, 0.3208, 0.405], ["O", 0.8917, 0.7624, 0.6818], ["Si", 0.2005, 0.5121, 0.6556], ["O", 0.5624, 0.1728, 0.5642], ["O", 0.7821, 0.3202, 0.2253], ["O", 0.5363, 0.8888, 0.6412], ["O", 0.9261, 0.7688, 0.0569], ["O", 0.6266, 0.1463, 0.3473], ["Y", 0.0167, 0.4328, 0.08], ["Y", 0.8879, 0.4248, 0.5473], ["Y", 0.2767, 0.2829, 0.5423], ["Y", 0.2888, 0.6829, 0.4955], ["O", 0.719, 0.9221, 0.0813], ["O", 0.0869, 0.9518, 0.7017], ["Si", 0.8162, 0.8518, 0.3526], ["Y", 0.6041, 0.6228, 0.3729], ["O", 0.5722, 0.778, 0.8937], ["Si", 0.0578, 0.2504, 0.3251], ["O", 0.2019, 0.5485, 0.3882], ["Si", 0.7919, 0.4664, 0.2635], ["O", 0.0225, 0.2731, 0.9672], ["O", 0.1465, 0.7975, 0.3896], ["O", 0.3932, 0.6188, 0.8454], ["Si", 0.765, 0.285, 0.087], ["Y", 0.1311, 0.0035, 0.4863], ["O", 0.3407, 0.829, 0.0335], ["Y", 0.4393, 0.4154, 0.7653], ["O", 0.6918, 0.5525, 0.1948], ["O", 0.4665, 0.52, 0.2975], ["O", 0.3854, 0.2498, 0.6937], ["O", 0.2109, 0.1162, 0.6197], ["O", 0.771, 0.262, 0.5582], ["O", 0.923, 0.7945, 0.286], ["O", 0.6311, 0.2963, 0.0484], ["Y", 0.7428, 0.4559, 0.8506], ["O", 0.109, 0.4078, 0.6131], ["O", 0.3052, 0.0054, 0.8035], ["O", 0.2789, 0.1786, 0.0368], ["Y", 0.8947, 0.9956, 0.6834], ["Y", 0.6825, 0.7649, 0.7369], ["Si", 0.1829, 0.0488, 0.7399], ["O", 0.5885, 0.5622, 0.981], ["O", 0.7975, 0.9914, 0.304], ["O", 0.8006, 0.8913, 0.8318], ["Y", 0.0535, 0.374, 0.8062], ["O", 0.1179, 0.1523, 0.8207], ["O", 0.3148, 0.7596, 0.2489], ["Y", 0.9203, 0.9832, 0.1478]]}, "run_times": ["r²SCAN and HSE06 on the channel's crystal in our DFT code (8 atoms): 49 s on 16 vCPUs (AMD EPYC).", "melt, quench and vibrations of the glass with PET-MAD, 6 runs (108 atoms): 786 to 2,354 s each on 4 vCPUs (AMD EPYC, Intel Xeon).", "r²SCAN relaxation of the glass in our DFT code, 6 runs (108 atoms): 112 to 362 s each on 16 vCPUs (AMD EPYC, Intel Xeon).", "levels of the glass in our DFT code, once with HSE06 and twice with dielectric-dependent PBE0, 6 runs (108 atoms): 221 to 355 s each on 16 vCPUs (AMD EPYC, Intel Xeon).", "melt and quench of the insulator on the channel with PET-MAD, 10 runs (227 atoms): 873 to 2,017 s each on 16 vCPUs (AMD EPYC).", "r²SCAN relaxation of the stack in our DFT code, 10 runs (227 atoms): 156 to 413 s each on 16 vCPUs (AMD EPYC, Intel Xeon)."]}